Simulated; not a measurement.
{"formula": "ScAsTe", "space_group": "Pnma", "property": "band gap", "method": {"name": "HSE06, without phonons or spin–orbit coupling, but for the values that name the coupling", "program": "dft"}, "notes": ["HSE06's band edges were sought on its k-mesh, at points where the ground state's bands lie at or near their edges, and where its own levels pointed to a narrower gap. So a place that symmetry doesn't fix is usually taken from those bands, and is only rough.", "The change that spin–orbit coupling makes to the gap is from HSE06 made self-consistent with it.", "Coordinates of k are in the reciprocal axes of the conventional cell."], "structure": {"cell": {"a": 7.244, "b": 3.924, "c": 9.496}, "sites": [["Sc", "4c", 0.2366, 0.25, 0.1586], ["As", "4c", 0.1012, 0.25, 0.4589], ["Te", "4c", 0.0787, 0.25, 0.8505]], "relaxed_in": "r²SCAN", "starting_structure": "a calculated one from the Alexandria database"}, "values": {"band_gap_eV": 0.51, "gap_type": "indirect", "valence_top_at": "near k = (0.3, 0, 0)", "conduction_bottom_at": "zone-boundary point k = (0.5, 0, 0.5)", "least_direct_gap_eV": 0.57, "least_direct_gap_at": "zone-boundary point k = (0.5, 0, 0.5)", "band_gap_with_spin_orbit_eV": 0.47, "least_direct_gap_with_spin_orbit_eV": 0.54}, "ground_state": {"method": "r²SCAN", "program": "dft", "energy_above_hull_meV_per_atom": 53, "band_gap_eV": 0.3, "band_gap_with_spin_orbit_eV": 0.27, "magnetic_order": "none"}, "notes_on_the_results": {"notes": ["The coupling changes the ground state's gap, and its direct gaps on average, by so little that the bands are taken not to be inverted by it."], "on_the_method": {"known_error": "In our tests on 27 semiconductors to which it gave under 1 eV, HSE06 missed the measured gap by 0.2 eV on average."}}, "run_times": {"this_property": ["HSE06 single point with band energies, 3 runs (12 atoms): from 27 s (20 k-points, bands at 7 k-points) to 81 s (45 k-points, bands at 8 k-points) on 16 vCPUs, summing to 2.6 min.", "HSE06+SOC single point with band energies, 2 runs (12 atoms, 45 k-points): 3.5 min (bands at 2 k-points) and 4.9 min (bands at 7 k-points) on 32 vCPUs.", "Together these used 5.2 vCPU-hours."]}}